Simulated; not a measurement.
{"formula": "Fe5Ga3Si2", "space_group": "Cmcm", "property": "relaxed structure and formation energy", "method": {"name": "r²SCAN", "program": "dft", "known_error": "On magnetic metals in our tests, it missed measured formation enthalpies by 0.08 eV per atom and volumes by 2% on average. Its competing phases and elements may have used any of our builds. Put on one zero, their energies agreed within 0.13 meV per atom in nine of ten, but about one magnetic run in fifty ended in another state."}, "notes": ["A learned potential took the relaxation's first steps, and DFT finished it. No distortion of lower symmetry was looked for, except any that an order of spins or orbitals brings, so the crystal may be unstable against one.", "The hull is built from a list of measured and predicted phases of these elements, in the same method. Most of those were relaxed by a learned potential and then loosely by DFT, which in a few left the potential's cell as it was.", "In our tests the cohesive energies of 22 transition metals missed by 0.4 eV per atom on average, and a compound carries its elements' errors in proportion.", "The states at the Fermi level are averaged over about 0.1 eV.", "A label such as Fe1 counts that element's sites, in the structure's order.", "The formation energy is relative to ferromagnetic bcc Fe, α-Ga and diamond Si.", "Our list of phases has no other structure of this formula, so none was compared.", "r²SCAN puts the magnetic metals Cr, Fe and Co too low in energy beside many of their compounds, so one that has been made can seem unstable, most of all where that element is among its competing phases. In our tests, the formation energies of CoSb, Co₂P, Zr₂Co, HfCo₂, FeGe, FeSi and Cr₃Si lay about 0.1 to 0.2 eV per atom above measured ones, but those of Pt's alloys with Cr or Fe (CrPt₃, FePt, FePt₃ and Fe₃Pt) lay about as far below.", "r²SCAN can give a metal moments that are too large, or that the real one lacks, and can choose the wrong order."], "values": {"formation_energy_eV_per_atom": -0.129, "energy_above_hull_meV_per_atom": 54, "cohesive_energy_eV_per_atom": 4.25, "band_gap_eV": 0.0, "states_at_fermi_level_per_eV_per_atom": 0.43, "unenhanced_sommerfeld_coefficient_mJ_per_K2_per_mol_of_atoms": 1.0, "density_g_per_cm3": 6.87, "volume_Å3_per_atom": 13.17, "magnetic_order": "antiferromagnetic", "kind_of_order_is_decided_in_this_method": true, "net_moment_μB_per_formula_unit": 0.0, "dimensions_of_bonding": 3, "is_polar": false, "nearest_neighbours_Å": {"Fe–Si": 2.41, "Fe–Ga": 2.42}, "neighbours": {"Fe1": "4 Si (2 at 2.41 and 2 at 2.42 Å), 4 Fe (2 at 2.52 and 2 at 2.54 Å) and 2 Ga at 2.58 Å", "Fe2 and Fe3": "4 Ga at 2.42 to 2.73 Å, 4 Fe at 2.45 to 2.54 Å and 3 Si at 2.46 to 2.59 Å", "Ga1": "6 Fe (2 at 2.42 and 4 at 2.58 Å), 4 Ga at 2.82 Å and 2 Si at 2.88 Å", "Ga2": "6 Fe at 2.47 to 2.73 Å, 4 Ga (2 at 2.77 and 2 at 2.82 Å) and 1 Si at 3.17 Å", "Si1 and Si2": "8 Fe at 2.41 to 2.59 Å, 1 Si at 2.79 Å and 2 Ga at 2.88 to 3.17 Å"}, "lowest_mixture_of_other_formulas": [{"formula": "FeGa3", "space_group": "P4_2/mnm", "share_of_atoms": 0.4, "formation_energy_eV_per_atom": -0.103, "structure_is_from": "the Materials Project"}, {"formula": "Fe3Si", "space_group": "Pm-3n", "share_of_atoms": 0.4, "formation_energy_eV_per_atom": -0.217, "structure_is_from": "our own calculations"}, {"formula": "FeSi", "space_group": "P2_13", "share_of_atoms": 0.2, "formation_energy_eV_per_atom": -0.276, "structure_is_from": "the Materials Project"}], "energy_above_that_mixture_meV_per_atom": 54}, "structure": {"cell": {"a": 3.947, "b": 11.733, "c": 11.377}, "sites": [["Fe", "4c", 0, 0.3409, 0.25], ["Fe", "8f", 0, 0.1536, 0.1419], ["Fe", "8f", 0, 0.4695, 0.6425], ["Ga", "4a", 0, 0, 0], ["Ga", "8f", 0, 0.3299, 0.0232], ["Si", "4c", 0, 0.7215, 0.25], ["Si", "4c", 0, 0.9591, 0.25]], "relaxed_in": "r²SCAN", "before_relaxation": {"source": "a guess, made by putting other elements into a known structure and scaling its cell", "space_group": "Cmcm", "cell": {"a": 3.896, "b": 12.108, "c": 11.129}, "sites": [["Fe", "4c", 0, 0.3396, 0.25], ["Fe", "8f", 0, 0.1593, 0.1319], ["Fe", "8f", 0, 0.4795, 0.6319], ["Ga", "4a", 0, 0, 0], ["Ga", "8f", 0, 0.3313, 0.0232], ["Si", "4c", 0, 0.7107, 0.25], ["Si", "4c", 0, 0.9626, 0.25]]}}, "notes_on_the_results": {"notes": ["The Fe₃Si in the mixture lies 15 meV per atom below a measured form, which is in space group Fm-3m (COD 9015475)."]}, "run_times": {"relaxation_and_ground_state": ["The learned potential PET-OMat, first guess at the structure, which DFT may not use (20 atoms): 14 s on 4 vCPUs (AMD EPYC).", "r²SCAN single point, 2 runs (20 atoms): 21 s (180 k-points, light settings) and 26 s (40 k-points, spin-polarised) on 4 vCPUs (AMD EPYC).", "r²SCAN single point, 83 runs (spin-polarised): from 12 s to 2.2 min (both of those: 20 atoms, 180 k-points, light settings) on 16 vCPUs, summing to 59 min.", "r²SCAN relaxation, 7 runs (spin-polarised): from 36 s (20 atoms, 180 k-points, 7 steps) to 1.9 min (40 atoms, 84 k-points, 8 steps) on 16 vCPUs (AMD EPYC), summing to 8.1 min.", "r²SCAN single point, 4 runs (20 atoms, 180 k-points, spin-polarised, light settings): 42 s to 14 min each on 16 vCPUs (AMD EPYC), summing to 34 min.", "r²SCAN single point with band energies (20 atoms, 324 k-points, bands at 147 k-points, spin-polarised): 89 s on 16 vCPUs (AMD EPYC).", "Together these used 27 vCPU-hours."]}}